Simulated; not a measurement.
{"formula": "Zr10CoBi6", "space_group": "P-31m", "property": "Bader charges", "method": {"name": "r²SCAN, with Bader's analysis of the density", "program": "our DFT code", "known_error": "In our tests on over 100 crystals, our DFT code's and VASP's mean charges of an element differed by 0.01 e in the median, and by about 0.3 e at most, in perchlorates, where our DFT code's match a calculation with all the electrons."}, "notes": ["Sites are numbered by element in the order of the structure's list, and are given only where an element's atoms differ by 0.05 e or more.", "A Bader charge is not an oxidation state: in a salt it's usually smaller, and in an alloy it also counts how the atoms share the space.", "Our own script averages the atoms' charges, and gives any maximum of the density on a bond between two like atoms of a non-metal or metalloid to those atoms.", "Electrons between the atoms, as in an electride, count as an atom's unless the density has a maximum there.", "The values leave out spin–orbit coupling.", "The remaining notes are on the crystal's structure and ground state.", "r²SCAN puts the magnetic metals Cr, Fe and Co too low in energy beside many of their compounds, so one that has been made can seem unstable, most of all where that element is among its competing phases."], "caution": "The crystal's structure or ground state is in some doubt; see the notes after the results.", "values": {"mean_charges_e": {"Zr": 1.09, "Co": -1.99, "Bi": -1.49}, "charges_of_unlike_sites_e": {"Zr1": 0.9, "Zr2": 0.94, "Zr3": 1.21}, "mean_basin_volumes_Å3": {"Zr": 17.9, "Co": 21.7, "Bi": 31.6}}, "structure": {"cell": {"a": 8.713, "c": 5.93}, "sites": [["Zr", "2c", "1/3", "2/3", 0], ["Zr", "2d", "1/3", "2/3", 0.5], ["Zr", "6k", 0.241, 0, 0.2384], ["Co", "1a", 0, 0, 0], ["Bi", "6k", 0.3928, 0, 0.749]], "relaxed_in": "r²SCAN", "starting_structure": "a guess, made by putting other elements into another crystal's structure, and relaxing or resizing it with learned potentials"}, "ground_state": {"method": "r²SCAN", "program": "our DFT code", "energy_above_hull_meV_per_atom": 18, "magnetic_order": "antiferromagnetic", "kind_of_order_is_decided_in_this_method": false}, "notes_on_the_results": {"notes": ["The remaining notes are on the crystal's structure and ground state.", "The magnetic order is undecided, since the lowest states are too close to rank with confidence. DFT often gives a metal weak moments that the real one lacks, so this one's may not be real."]}, "run_times": {"this_property": ["Our DFT code, r²SCAN single point with Bader charges (34 atoms, 162 k-points, spin-polarised): 7.7 min on 16 vCPUs (AMD EPYC)."]}}